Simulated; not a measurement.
{"formula": "Cd2(SeO4)(OH)2", "space_group": "C2/c", "property": "orbital make-up of the electronic states", "method": {"name": "r²SCAN, with Löwdin's projections of the states", "program": "our DFT code", "known_error": "In our tests on 61 crystals, our DFT code and VASP agreed within 0.05 eV on a centre and 1 point on a share nine times in ten, but another choice of orbitals often changes a share by 10 to 60% of itself, and typically moves a centre by 0.1 eV, or by 0.3 for an early metal's d and 0.7 for a metal's p."}, "notes": ["Our DFT code projects the states on free atoms' orbitals, made orthogonal by Löwdin's method, and our own script averages over energy, so counts and shares are approximate.", "A shell's centre is the mean energy of the middle 80% of its filled states, over all its element's atoms, and its marks are the means around their 10% and 90% points. Its count includes its share of the bonds, so a formally empty shell has one too.", "What a shell has below the lowest energy that is counted, as in the 2s bands of N, O and F, is left out, so its count can be short.", "In our tests against measurement (in arXiv:1505.05245 and arXiv:2007.11150), r²SCAN put the d states of Zn and Cd 1.6 to 3.2 eV too high.", "Energies are from the valence-band top, and states are counted down to −12 eV, or −17 for Cd 4d. A shell may have gaps between its marks, so its centre is a mean and needn't be a level. Weight in a distant band can pull a mark far out, and the centre too.", "The shares of the highest filled and the lowest empty state are means over any states that are degenerate with them. Those within 0.3 eV can differ, since a flatter band nearby can outweigh that state.", "These states are calculated without spin–orbit coupling, which would split Se 4p.", "The remaining notes are on the crystal's structure and ground state.", "The gap in r²SCAN is typically 20 to 30% too narrow, by our tests."], "caution": "Some of these results are doubtful; see the notes after them.", "values": {"filled_shells": {"Cd 4d": {"electrons_per_atom": 9.9, "centre_eV": -5.86, "lower_mark_eV": -6.7, "upper_mark_eV": -4.0}, "H 1s": {"electrons_per_atom": 0.3, "centre_eV": -5.26, "lower_mark_eV": -7.0, "upper_mark_eV": -3.3}, "Se 4p": {"electrons_per_atom": 1.4, "centre_eV": -5.6, "lower_mark_eV": -6.8, "upper_mark_eV": -3.3}, "O 2p": {"electrons_per_atom": 5.0, "centre_eV": -2.58, "lower_mark_eV": -6.3, "upper_mark_eV": -0.6}}, "shares_within_0.3_eV_of_the_valence_band_top_percent": {"O 2p": 85, "Cd 4d": 12, "the rest": 3}, "shares_within_0.3_eV_of_the_conduction_band_bottom_percent": {"O 2p": 12, "H 1s": 6, "the rest": 81}, "shares_of_the_highest_filled_state_percent": {"O 2p": 85, "Cd 4d": 13, "the rest": 2}, "shares_of_the_lowest_empty_state_percent": {"O 2p": 9, "H 1s": 6, "the rest": 84}}, "structure": {"cell": {"a": 12.019, "b": 7.857, "c": 6.476, "beta": 115.96}, "sites": [["Cd", "8f", 0.2465, 0.097, 0.1796], ["H", "8f", 0.0964, 0.1405, 0.6985], ["Se", "4e", 0, 0.3123, 0.25], ["O", "8f", 0.0448, 0.1942, 0.0909], ["O", "8f", 0.1165, 0.4342, 0.4206], ["O", "8f", 0.185, 0.1353, 0.7951]], "relaxed_in": "r²SCAN", "starting_structure": "a guess, made by putting other elements into another crystal's structure, and relaxing or resizing it with learned potentials"}, "ground_state": {"method": "r²SCAN", "program": "our DFT code", "energy_above_hull_meV_per_atom": 0, "magnetic_order": "none"}, "notes_on_the_results": {"notes": ["The rest of the states lies in shells that aren't named, such as most elements' outer s, or in no orbital, as between the atoms. At the conduction-band bottom it is so large that the named shells are a poor description. Most metals' empty p shells aren't projected on, so their neighbours' counts and shares take in part of that weight."]}, "run_times": {"this_property": ["Our DFT code, r²SCAN single point with density of states (22 atoms, 80 k-points, 810-point k-mesh for the density of states): 22 s on 16 vCPUs (AMD EPYC)."]}}